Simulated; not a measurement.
{"formula": "Er2Ti2O5S2", "space_group": "I4/mmm", "property": "Bader charges", "method": {"name": "r²SCAN, with Bader's analysis of the density", "program": "our DFT code", "known_error": "In our tests on ten compounds of lanthanides with 4f in the core, our DFT code's charge on the lanthanide was 0.03 to 0.08 e higher than VASP's, and no other element's differed by more."}, "notes": ["Sites are numbered by element in the order of the structure's list, and are given only where an element's atoms differ by 0.05 e or more.", "A Bader charge is not an oxidation state: in a salt it's usually smaller, and in an alloy it also counts how the atoms share the space.", "Our own script averages the atoms' charges, and gives any maximum of the density on a bond between two like atoms of a non-metal or metalloid to those atoms.", "The remaining notes are on the crystal's structure and ground state.", "Er is calculated as trivalent, with its 4f electrons held in the core, so their moment and levels are left out. Its PAW file is pslibrary's, regenerated with an added f projector that was set by agreement with VASP."], "values": {"mean_charges_e": {"Er": 2.08, "Ti": 2.33, "O": -1.25, "S": -1.29}, "charges_of_unlike_sites_e": {"O1": -1.1, "O2": -1.28}, "mean_basin_volumes_Å3": {"Er": 12.9, "Ti": 7.3, "O": 14.3, "S": 22.9}}, "structure": {"cell": {"a": 3.746, "c": 22.816}, "sites": [["Er", "4e", 0, 0, 0.3334], ["Ti", "4e", 0, 0, 0.0789], ["O", "2a", 0, 0, 0], ["O", "8g", 0, 0.5, 0.1004], ["S", "4e", 0, 0, 0.2053]], "relaxed_in": "r²SCAN", "starting_structure": "a calculated one, made by putting other elements into a structure from the Materials Project or the Crystallography Open Database and relaxing it with the learned potential PET-OMat"}, "ground_state": {"method": "r²SCAN", "program": "our DFT code", "energy_above_hull_meV_per_atom": 0, "magnetic_order_without_4f_moments": "none"}, "notes_on_the_results": {"notes": ["The remaining notes are on the crystal's structure and ground state.", "At its size, the gap in r²SCAN is typically 20 to 40% too narrow, by our tests, and can be under half the real one."]}, "run_times": {"this_property": ["Our DFT code, r²SCAN single point with Bader charges (11 atoms, 256 k-points): 23 s on 4 vCPUs (Intel Xeon)."]}}